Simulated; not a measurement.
{"formula": "Zr2Rh5InB2", "space_group": "P4/mbm", "property": "electric field gradients and quadrupole couplings", "method": {"name": "r²SCAN", "program": "dft", "known_error": "In our tests on 74 crystals, 83 quadrupole couplings of various elements lay typically 10% from the measured ones, and within 25% four times in five, though small ones can be far off."}, "notes": ["The gradients are for atoms at rest. Vzz is the tensor's principal value of largest size. A coupling is the size of eQVzz/h, for the isotope's tabulated quadrupole moment Q (Stone, IAEA, INDC(NDS)-0833, 2021). A site's number counts its element's sites in the structure's order.", "Spin–orbit coupling is left out, which can move the gradients at and beside In. In our tests it moved some heavy elements' by next to nothing, and Bi's in Bi₂Se₃ by over half."], "caution": "Some of these results are doubtful; see the notes after them.", "values": {"sites": {"Zr": {"Vzz_1e21_V_per_m2": -2.94, "asymmetry": 0.42, "isotope": "91Zr", "quadrupole_coupling_size_MHz": 12.5, "highest_NQR_line_MHz": 3.64}, "Rh1": {"Vzz_1e21_V_per_m2": -5.72, "asymmetry": 0.17}, "Rh2": {"Vzz_1e21_V_per_m2": -2.64, "asymmetry": 0.51}, "In": {"Vzz_1e21_V_per_m2": 4.9, "asymmetry": 0.0, "Vzz_axis": "along c", "isotope": "115In", "quadrupole_coupling_size_MHz": 91.4, "highest_NQR_line_MHz": 15.2}, "B": {"Vzz_1e21_V_per_m2": -0.42, "asymmetry": 0.62, "isotope": "11B", "quadrupole_coupling_size_MHz": 0.408, "highest_NQR_line_MHz": 0.217}}}, "structure": {"cell": {"a": 9.333, "c": 3.23}, "sites": [["Zr", "4g", 0.1754, 0.6754, 0], ["Rh", "2c", 0, 0.5, 0.5], ["Rh", "8j", 0.0715, 0.2241, 0.5], ["In", "2a", 0, 0, 0], ["B", "4g", 0.378, 0.878, 0]], "relaxed_in": "r²SCAN", "starting_structure": "a calculated one from the Alexandria database"}, "ground_state": {"method": "r²SCAN", "program": "dft", "energy_above_hull_meV_per_atom": 30, "magnetic_order": "none"}, "notes_on_the_results": {"notes": ["By Löwdin's projections, In's p orbital along the axis of Vzz holds 0.73 electrons, and the two across it 0.86 each on average. These counts move charge from anions to cations, so they compare only between sites with like neighbours, and to about 0.03 electron. In our tests an imbalance of under 0.2 electron followed the gradient poorly.", "At Zr, Rh1, Rh2 and B, a coarser mesh of k-points may change the gradient by up to a quarter, or by 0.04 × 10²¹ V/m² where it is small."]}, "run_times": {"this_property": ["r²SCAN single point with electric field gradients, 2 runs (20 atoms): 26 s (324 k-points) and 29 s (650 k-points) on 16 vCPUs (Intel Xeon).", "r²SCAN single point (20 atoms, 324 k-points): 31 s on 16 vCPUs (Intel Xeon).", "Together these used 23 vCPU-minutes."]}}